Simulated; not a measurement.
{"formula": "LaAu11Sn", "space_group": "C2/m", "property": "optical response and colour of a metal", "method": {"name": "r²SCAN", "program": "dft", "known_error": "In our tests on 21 metals, its reflectance near 633 nm missed the measured one by 4 percentage points in the median, but by 19 to 28 in copper, TiN and AuAl₂, and in an earlier test by 38 in VN."}, "notes": ["The spectrum is that of independent particles, without local fields or spin–orbit coupling. The free electrons' damping isn't calculated, but taken as 0.1 eV. The transitions between bands are smeared by 0.1 eV, and their lifetimes, which would smooth peaks and dips, are left out.", "A reflectance is a flat surface's at normal incidence, and the colour is that of its mirror reflection in daylight. They and ε are means over polarisations. The film is free-standing and has that mean ε, and the sunlight is AM1.5G. The sphere is far smaller than the wavelength, and a value for a range is a mean over photon energy.", "r²SCAN puts the filled d bands of Au too high, so any transitions from them begin too low, in a true metal by some tenths of an eV. r²SCAN misplaces the f levels of La, so the transitions from or to them are unreliable.", "The lowest plasmon is taken as the first energy at which ε₁ rises through zero with an ε₂ under 2, or under 5 if that zero is sharp."], "values": {"unscreened_plasma_energy_of_free_electrons_eV": 4.26, "least_unscreened_plasma_energy_over_polarisations_eV": 3.82, "polarisation_of_plasmon_and_onset": "in the direction in which the crystal conducts best", "lowest_plasmon_eV": null, "interband_onset_eV": null, "reflectance_percent": {"450 nm": 51, "550 nm": 63, "633 nm": 69, "650 nm": 70}, "permittivity_at_633_nm": {"ε1": -13, "ε2": 16}, "interband_ε2": {"0.5 eV": 97, "0.75 eV": 79, "1 eV": 53, "1.25 eV": 39, "1.5 eV": 28, "2 eV": 15, "3 eV": 9.3, "5 eV": 5.4}, "plasmonic_quality_−ε1/ε2_at_633_nm": 0.81, "colour_CIELAB": {"L*": 84, "a*": 1, "b*": 11, "C*": 11}, "sunlight_absorbed_by_an_opaque_piece_percent": 32, "daylight_through_a_10_nm_film_percent": 31, "width_of_hyperbolic_range_eV": 0.0, "absorption_of_a_small_sphere_in_water_um2_per_um3": {"400 to 700 nm": 22, "700 to 1350 nm": 3.5}, "mean_interband_ε2_from_800_to_2500_nm": 56}, "structure": {"cell": {"a": 5.555, "b": 12.773, "c": 7.767, "beta": 111.17}, "sites": [["La", "2a", 0, 0, 0], ["Au", "2c", 0, 0, 0.5], ["Au", "4e", 0.25, 0.25, 0], ["Au", "8j", 0.105, 0.3926, 0.2124], ["Au", "8j", 0.1666, 0.1774, 0.338], ["Sn", "2d", 0, 0.5, 0.5]], "relaxed_in": "r²SCAN", "starting_structure": "a calculated one from the Alexandria database"}, "ground_state": {"method": "r²SCAN", "program": "dft", "energy_above_hull_meV_per_atom": 49, "magnetic_order": "none"}, "notes_on_the_results": {"notes": ["The free electrons' plasma energy is 4.26 eV (4.8 along b, 4.2 at 34° from c and 3.8 at 55° from a). The plasmon is given for light polarised in the direction in which the crystal conducts best. That polarisation's ε₁ first rises through zero at 6.24 eV, but with an ε₂ of 4.1 that is too damped to count as a plasmon. With such a loss a zero counts only if its width is under a fifth of its energy, and this one's width is 4.68 eV. That polarisation has no plasmon up to 22 eV.", "For light polarised in the direction in which the crystal conducts best, the ε₂ of the transitions between bands is already over 1 at 0.3 eV, the lowest energy that is looked at, so no onset is given.", "At 633 nm, depending on the polarisation, the reflectance runs from 67 to 72%, a contrast of 5 points.", "The absorption of a small sphere of it in water has no strong, clear peak between 0.5 and 5 eV, but rises to 90 μm² per μm³ by 5 eV. The sphere's plasmon needs ε₁ near −3.5 and a small ε₂.", "From 6.24 eV to 6.59 eV, ε₁ is negative for one polarisation and positive for another, and that is the widest of several such stretches. But to count as hyperbolic it has to be larger in size than ε₂ in both, and no such range is 0.05 eV wide. Within that stretch it comes nearest at 6.42 eV, where ε is −0.31 + 3.7i nearly perpendicular to the ab plane and 0.35 + 4.1i along b."]}, "run_times": {"this_property": ["r²SCAN single point with independent-particle optics (13 atoms, 300 k-points, 204 bands, k·p interpolation between the k-points): 3.3 min on 16 vCPUs (Intel Xeon)."]}}